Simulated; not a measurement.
{"formula": "Na2SO4", "space_group": "Fddd", "property": "the electronic and static permittivities, Born charges and optical vibrations at Γ", "method": {"name": "the dielectric response, starting from the crystal as relaxed in PBE0", "program": "our DFT code", "run_in": "PBE0", "as_run": ["Our DFT code calculated the response to a field and the vibrations at Γ by perturbation theory in PBE0, for the relaxed crystal. The force constants come from a coarser k-mesh than usual, and are corrected by the change that r²SCAN shows between the two."], "by_quantity": ["birefringence: PBE0, of the electrons alone, at long wavelengths; in size", "refractive index: PBE0, of the electrons alone, at long wavelengths"], "in_general": "Perturbation theory gives the electronic permittivity and, except in most magnets, the Born charges. Where it can't take the ground state's functional, another stands in. Harmonic vibrations give the ions' part. Against measurements, r²SCAN's electronic permittivity was typically 5% off (HSE06's 2%), at worst 31% high or 66% low, and the top frequency 3%. Across 120 crystals, r²SCAN's static permittivity was typically 4% off below 20, and 21% above. Our DFT code gives the electrons' response and force constants. A repeat uses VASP. Our own scripts take slopes where runs give only forces or Berry phases, impose symmetry and sum rules, find the modes, and apply Gonze and Lee's formulas."}, "notes": ["Our DFT code calculated the response to a field and the vibrations at Γ by perturbation theory in PBE0, for the relaxed crystal. The force constants come from a coarser k-mesh than usual, and are corrected by the change that r²SCAN shows between the two."], "values": {"electronic_permittivity": 2.12, "static_permittivity": 5.8, "refractive_index": 1.457, "birefringence": 0.015, "lowest_optical_vibration_at_Γ_in_cm⁻¹": 88, "highest_vibration_at_Γ_without_the_longitudinal_shift_in_cm⁻¹": 1173, "highest_vibration_at_Γ_with_the_longitudinal_shift_in_cm⁻¹": 1227}, "structure": {"origin_choice": 2, "cell": {"a": 5.886, "b": 9.858, "c": 12.318}, "sites": [["Na", "16f", 0.125, 0.4393, 0.125], ["S", "8a", 0.125, 0.125, 0.125], ["O", "32h", 0.02, 0.2865, 0.4427]], "relaxed_in": "PBE0", "starting_structure": "a measured one from the Crystallography Open Database"}, "notes_on_the_results": {"notes": ["Electronic permittivity ε∞, with the ions held: 2.10 along a, 2.15 along b and 2.12 along c, with a mean of 2.12. Well below the gap and above the vibrations, the mean gives a refractive index of 1.457, and the birefringence is 0.015.", "Born charges in e, as means over directions: Na +1.12, S +3.22, O −1.36 (principal values −2.09, −1.05 and −0.95).", "Static permittivity, with the ions free and the cell held: 6.09 along a, 6.98 along b and 4.22 along c, with a mean of 5.76. Of the 3.64 that the ions add to the mean, 1.09 comes from the vibration at 161 cm⁻¹ (kinetic energy 62% Na and 29% O), 0.91 from that at 144 cm⁻¹ (56% O and 39% Na) and 0.56 from that at 172 cm⁻¹ (68% O and 28% Na). The polar vibrations' mean frequency, weighted by what each adds and taken over inverse squares, is 175 cm⁻¹.", "Optical vibrations at Γ, without the longitudinal shift, run from 88 to 1173 cm⁻¹, and number 39. The lowest one's kinetic energy is 46% Na, 42% O and 13% S, and the highest one's 55% O and 45% S. With the field that a long polar wave brings, the highest frequency in any direction is 1227 cm⁻¹."]}, "run_times": {"this_calculation": ["Our DFT code, PBE0 DFPT Γ-point phonons with their ground state (14 atoms, 3×3×3 k-mesh): 18 min on 16 vCPUs (AMD EPYC).", "Our DFT code, r²SCAN DFPT Γ-point phonons with their ground state, 2 runs (14 atoms): 26 s (3×3×3 k-mesh) and 2.3 min (63 k-points) on 16 vCPUs.", "Our DFT code, PBE0 single point (14 atoms, 16 k-points): 34 s on 16 vCPUs (AMD EPYC).", "Our DFT code, PBE0 DFPT permittivity and Born charges with their ground state (14 atoms, 16 k-points): 89 s on 16 vCPUs (AMD EPYC).", "Together these used 6.2 vCPU-hours."]}}